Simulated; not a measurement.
{"step": "TiCpCl3* + H* → TiCpCl2* + HCl*", "abbreviations": {"Cp": "cyclopentadienyl, C5H5"}, "face": "C49-TiSi₂(021)", "about": "Part of a network of reactions for the thermal atomic layer deposition of TiSi2 on itself. The slab was cut from the crystal at rev-vdW-DF2's lattice (a = 3.537, b = 13.585, c = 3.572 Å), and is 8.6 Å thick, with its lowest 56% of atoms held and Si outermost. In rev-vdW-DF2 it had the lowest surface energy, by only 0.1%, of 34 endings of 9 low-index faces that aren't polar, each in its smallest cell, at chemical potentials midway between those of the film's equilibria with its two neighbouring solids. In rev-vdW-DF2's tests of this slab with Cl, CO and an adatom, a finer k-mesh than the energies' moved an energy of adsorption by up to 0.010 eV (0.7%), a wider cell (where the site was the same) by 0.01 eV (0.8%), and more held layers by 0.04 eV (3.3%), where the percentages are of those energies' mean size. By rev-vdW-DF2's static energies this ending would take up more Si even at the film's Si-poor limit, so a lone fragment here binds to a face that would probably be partly covered. The solid TiSi2 of a cycle's reactions is the usual form, against which this one's static energy is -0.015 eV an atom in rev-vdW-DF2. The film is taken to be this form of the crystal, though it may grow in another, or be amorphous.", "method": "Plane-wave PAW DFT in our DFT code. rev-vdW-DF2 made the structures and vibrations, from starts that learned potentials proposed, and r²SCAN+rVV10, optB88-vdW and RPBE are single points on those structures. optB88-vdW is close kin to rev-vdW-DF2, so their agreement shows little, and RPBE has no dispersion, so it binds large fragments too weakly. A star marks what is adsorbed. Each fragment is alone in its cell on a clean face, where a film that grows is crowded and rough. Energies are electronic, with no zero-point energy unless they say so. The slab is Ti30Si60, with its lowest 50 atoms held, in a cell of 1.36 nm² by 27.5 Å, with a dipole correction. Its k-mesh is 2×2 shifted for structures and 3×3 for energies, which are extrapolated from a Gaussian smearing of 0.2 eV. Each energy had a search for lower electronic states. rev-vdW-DF2's also tested for a magnet, and the other methods have spin only where it found one. Wavenumbers are with the slab held still, so by the reduced mass the stretch of a bond to one of its atoms is too low, by up to about half where that atom is much the lighter. Reactants and products are each at their lowest found, and apart, from runs that aren't among those timed here. For a metal complex that any cycle doses, a whole silane, H2, O2, O3 and N2O, that is only among the forms in which it lands from the gas. Atoms count as bonded within 1.22 times the sum of their covalent radii plus 0.1 Å, and hollows of different stacking aren't told apart.", "search": "The learned potential PET-MAD began 36 scans and 80 guesses with the bonds half made, and refined the lowest. Another learned potential climbed from 32 copies of the lowest tops. DFT tried 2 of the lowest paths, and a lower one may exist. Moves between sites and conformers are taken to be faster than the step. One calculator jumped between all these structures, which is the likely cause of any warning on its trajectory's energy.", "known_errors": ["Against 15 barriers of small molecules on Ru, Rh, Ir and NiAl, derived from measurements (three are those of functionals that match molecular beams, one of them RPBE), the mean absolute error was 0.41 eV (46% of the mean size) in rev-vdW-DF2, 0.50 (55%) in r²SCAN+rVV10, 0.35 (39%) in optB88-vdW and 0.16 (18%) in RPBE. On average rev-vdW-DF2 put the 7 from the gas 0.56 eV (77%) too low, the 5 splittings on the surface 0.29 eV (31%) too low and the 3 recombinations 0.28 eV (22%) too high. In rev-vdW-DF2, 29 differences between them of over 0.2 eV (0.87 on average) were 58% off, and 86% had the right sign. So rev-vdW-DF2 missed our pass mark (0.2 eV and 25%, with differences under 50% off and 85% right in sign). RPBE met it. Trends between faces are barely tested. No measured case had a halogen, a precursor or a large ligand, or was on Mo or a silicide.", "In all 26 whole reactions that were checked against tabulated enthalpies (of metal halides, carbonyls and RuO₄), all four methods put the way from the gaseous precursor to the film too far uphill, by a mean 1.6 to 1.9 eV a molecule (47% to 57% of the mean size). Their spread doesn't show this error, and how it's shared among the steps is unknown.", "A random 162 steps were searched again on PET-MAD alone, about three times as hard and from another seed. In rev-vdW-DF2 its top was over 0.1 eV lower (about 14% of a typical barrier) in 24, and that much higher in 11. Only 10 of the lower ones were converged saddles that lead to the products, and those were at most 0.5 eV lower.", "As a test of the program alone, VASP made r²SCAN+rVV10 single points on the same structures for 1099 steps of smaller fragments without spin. Its barriers differed from our DFT code's by a mean 0.004 eV (0.6% of their mean size), and by at most 0.03."], "outcome": "On the lowest proposed path DFT couldn't converge this step's saddle, so the barrier is only an estimate, which may be too high or too low. The top is no stationary point: DFT relaxed it with its reacting coordinates held where PET-MAD's path was highest, and with springs on any other bond within the adsorbate that was about to part. ", "reaction_energy_eV": {"rev-vdW-DF2": -0.28, "r²SCAN+rVV10": 0.02, "optB88-vdW": -0.26, "RPBE": -0.03, "range": "0.30 eV, 203% of their mean size (0.30 eV without RPBE)", "signs": "too near zero to tell"}, "in_rev-vdW-DF2": {"apart": {"TiCpCl3*": "Cl to 1 Si and 1 Ti (×2)", "H*": "H to 1 Si", "TiCpCl2*": "Ti to 2 Si and 2 Ti; Cl to 2 Ti (×2)", "HCl*": "no bond to the slab"}, "at_the_top": {"bonds_to_the_slab_Å": {"Ti1–Si(s)": [2.63], "Cl12–Si(s)": [2.31], "Cl12–Ti(s)": [2.54], "H15–Si(s)": [1.81], "H15–Ti(s)": [1.97]}, "own_bonds_Å": {"Ti1–C2": 2.37, "Ti1–C4": 2.36, "C2–C4": 1.43, "Ti1–C6": 2.35, "C4–C6": 1.42, "Ti1–C8": 2.33, "C6–C8": 1.42, "Ti1–C10": 2.36, "C2–C10": 1.42, "C8–C10": 1.42, "Ti1–Cl13": 2.25, "Ti1–Cl14": 2.25, "Cl12–H15": 1.62}, "bader_charge_e": -0.66, "bader_charges_e": {"Ti1": 1.65, "C2": -0.14, "C4": -0.15, "C6": -0.12, "C8": -0.14, "C10": -0.13, "Cl12": -0.59, "Cl13": -0.59, "Cl14": -0.57}, "work_function_eV": {"clean": 4.95, "with_it": 4.39}, "d_band_centre_of_the_bonded_atoms_when_clean_eV": 1.01, "largest_move_of_a_slab_atom_Å": 0.33, "wavenumbers_cm-1": "245i 10 19 27 57 63 79 87 102 120 132 137 171 240 265 291 341 402 417 590 591 728 800 808 821 830 831 899 901 1001 1007 1011 1052 1058 1124 1249 1357 1362 1425 1427 3111 3119 3139 3154 3161"}}, "notes": ["TiCpCl3* is taken as it lands from the gas, with no full bond from its Ti to the slab. A form with one may be much lower, and may be the one in which it lands on another face."], "doubts": ["Some of these results are doubtful; see the notes after them."], "notes_on_the_results": {"doubts": ["TiCpCl2* moves an atom of the slab by 1.26 Å, so it doesn't simply lie on the face as that was cut."]}, "run_times": ["a search for a fragment's poses with the learned potential PET-MAD (104 atoms): 1,159 s on 16 vCPUs (Intel Xeon).", "a search for a step's saddles with the learned potential PET-MAD (105 atoms): 5,267 s on 16 vCPUs (Intel Xeon).", "rev-vdW-DF2 search for a saddle and its ends in our DFT code, with the learned potential PET-MAD choosing the steps (105 atoms): 7,303 s on 16 vCPUs (Intel Xeon).", "rev-vdW-DF2 relaxation of a slab in our DFT code (90 atoms): 52 s on 16 vCPUs (Intel Xeon).", "rev-vdW-DF2 single point on a slab in our DFT code, with a search for lower electronic states, 3 runs (90 to 105 atoms): 22 to 360 s each on 16 vCPUs (AMD EPYC).", "r²SCAN+rVV10 single point on a slab in our DFT code, with a search for lower electronic states, 2 runs (90 to 105 atoms): 124 to 192 s each on 16 vCPUs (AMD EPYC, Intel Xeon).", "optB88-vdW single point on a slab in our DFT code, with a search for lower electronic states, 2 runs (90 to 105 atoms): 68 to 197 s each on 16 vCPUs (Intel Xeon).", "RPBE single point on a slab in our DFT code, with a search for lower electronic states, 2 runs (90 to 105 atoms): 38 to 57 s each on 16 vCPUs (AMD EPYC).", "searches for saddles and their ends with a learned potential, and not DFT (105 atoms): 9 s on one shared H100.", "rev-vdW-DF2 force constants of an adsorbate by finite differences in our DFT code, 3 runs (105 atoms): 541 to 547 s each on 16 vCPUs (AMD EPYC, Intel Xeon)."]}